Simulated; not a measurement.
{"formula": "CuTe2", "space_group": "P-3m1", "property": "optical response and colour of a metal", "method": {"name": "r²SCAN+rVV10", "program": "dft", "known_error": "In our tests on 21 metals, its reflectance near 633 nm missed the measured one by 4 percentage points in the median, but by 19 to 28 in copper, TiN and AuAl₂, and in an earlier test by 38 in VN."}, "notes": ["The spectrum is that of independent particles, without local fields or spin–orbit coupling. The free electrons' damping isn't calculated, but taken as 0.1 eV. The transitions between bands are smeared by 0.1 eV, and their lifetimes, which would smooth peaks and dips, are left out.", "A reflectance is a flat surface's at normal incidence, and the colour is that of its mirror reflection in daylight. They and ε are means over polarisations. The film is free-standing and has that mean ε, and the sunlight is AM1.5G. The sphere is far smaller than the wavelength, and a value for a range is a mean over photon energy.", "r²SCAN+rVV10 puts the filled d bands of Cu too high, so any transitions from them begin too low, in a true metal by some tenths of an eV. Local fields would change ε most for light polarised perpendicular to its layers.", "The lowest plasmon is taken as the first energy at which ε₁ rises through zero with an ε₂ under 2, or under 5 if that zero is sharp. The strongest peak of energy loss can lie far higher. Over 8 eV ε₁ often grazes zero, so the plasmon can be many eV wide, and another zero could have counted. Its energy hasn't been tested against measurement."], "caution": "The crystal's structure or ground state is in some doubt; see the notes after the results.", "values": {"unscreened_plasma_energy_of_free_electrons_eV": 7.55, "least_unscreened_plasma_energy_over_polarisations_eV": 7.02, "polarisation_of_plasmon_and_onset": "along c", "lowest_plasmon_eV": 17.45, "interband_onset_eV": null, "reflectance_percent": {"450 nm": 80, "550 nm": 84, "633 nm": 85, "650 nm": 86}, "permittivity_at_633_nm": {"ε1": -25, "ε2": 11}, "interband_ε2": {"0.5 eV": 60, "0.75 eV": 56, "1 eV": 62, "1.25 eV": 49, "1.5 eV": 25, "2 eV": 10, "3 eV": 3.2, "5 eV": 4.6}, "plasmonic_quality_−ε1/ε2_at_633_nm": 2.2, "colour_CIELAB": {"L*": 93, "a*": -1, "b*": 3, "C*": 3}, "sunlight_absorbed_by_an_opaque_piece_percent": 17, "daylight_through_a_10_nm_film_percent": 29, "width_of_hyperbolic_range_eV": 0.0, "absorption_of_a_small_sphere_in_water_um2_per_um3": {"400 to 700 nm": 17, "700 to 1350 nm": 1.7}, "mean_interband_ε2_from_800_to_2500_nm": 51}, "structure": {"cell": {"a": 3.978, "c": 5.09}, "sites": [["Cu", "1a", 0, 0, 0], ["Te", "2d", "1/3", "2/3", 0.2734]], "relaxed_in": "r²SCAN+rVV10", "starting_structure": "a calculated one from the Alexandria database"}, "ground_state": {"method": "r²SCAN+rVV10", "program": "dft", "energy_above_hull_meV_per_atom": 31, "magnetic_order": "none"}, "notes_on_the_results": {"notes": ["The free electrons' plasma energy is 7.55 eV (7.0 across c and 8.5 along c). The plasmon is given for light polarised along c, where the crystal conducts best. With the transitions between bands, the lowest plasmon lies at 17.45 eV, where that polarisation's ε₁ rises through zero and ε₂, with the free electrons' part, is 0.44.", "Up to 8 eV, the mean ε₂ of the transitions between bands has local peaks of 6.5 at 4.3 eV and 5.8 at 6.4 eV. For light polarised along c, the ε₂ of the transitions between bands is already over 1 at 0.3 eV, the lowest energy that is looked at, so no onset is given. A clear window, in which it stays under 1 just above the plasmon, is looked for only where the plasmon lies under 5 eV.", "At 633 nm, depending on the polarisation, it reflects 83% across c and 89% along c, a contrast of 6 points.", "Between 0.5 and 5 eV, a small sphere of it in water absorbs with its most prominent peak at 3.24 eV, where its cross-section for each volume is 100 μm² per μm³ and ε is −3.4 + 2.9i for the polarisation that absorbs most. The sphere's plasmon needs ε₁ near −3.5 and a small ε₂.", "From 5.17 eV to 6.41 eV, ε₁ is negative for one polarisation and positive for another, and that is the widest of several such stretches. But to count as hyperbolic it has to be larger in size than ε₂ in both, and no such range is 0.05 eV wide. Within that stretch it comes nearest at 6.16 eV, where ε is 1.1 + 6.0i across c and −1.8 + 3.7i along c.", "The remaining notes are on the crystal's structure and ground state.", "Another structure of this formula, one built by analogy with a form of AuTe₂, in space group P2/c, lies 16 meV per atom below the crystal.", "Another structure of this formula, one from the Materials Project in space group Pa-3, lies 6 meV per atom below the crystal."]}, "run_times": {"this_property": ["r²SCAN+rVV10 single point with independent-particle optics (3 atoms, 972 k-points, 48 bands, k·p interpolation between the k-points): 22 s on 4 vCPUs (AMD EPYC)."]}}